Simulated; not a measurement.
{"formula": "C11H14N2O5", "space_group": "P2_1", "property": "orbital make-up of the electronic states", "method": {"name": "r²SCAN+rVV10, with Löwdin's projections of the states", "program": "our DFT code", "known_error": "In our tests on 61 crystals, our DFT code and VASP agreed within 0.05 eV on a centre and 1 point on a share nine times in ten, but another choice of orbitals often changes a share by 10 to 60% of itself, and typically moves a centre by 0.1 eV, or by 0.3 for an early metal's d and 0.7 for a metal's p."}, "notes": ["Our DFT code projects the states on free atoms' orbitals, made orthogonal by Löwdin's method, and our own script averages over energy, so counts and shares are approximate.", "A shell's centre is the mean energy of the middle 80% of its filled states, over all its element's atoms, and its marks are the means around their 10% and 90% points. Its count includes its share of the bonds, so a formally empty shell has one too.", "Energies are from the valence-band top, and states are counted down to −12 eV. A shell may have gaps between its marks, so its centre is a mean and needn't be a level. Weight in a distant band can pull a mark far out, and the centre too.", "The shares of the highest filled and the lowest empty state are means over any states that are degenerate with them. Those within 0.3 eV can differ, since a flatter band nearby can outweigh that state.", "The rest of the states lies in shells that aren't named, such as most elements' outer s, or in no orbital, as between the atoms.", "The remaining notes are on the crystal's structure and ground state.", "In a crystal of molecules, the gap in r²SCAN+rVV10 was typically 35 to 45% narrower than by G₀W₀ in our tests."], "caution": "Some of these results are doubtful; see the notes after them.", "values": {"filled_shells": {"C 2p": {"electrons_per_atom": 2.5, "centre_eV": -5.07, "lower_mark_eV": -9.1, "upper_mark_eV": -1.8}, "H 1s": {"electrons_per_atom": 0.6, "centre_eV": -5.07, "lower_mark_eV": -9.5, "upper_mark_eV": -2.3}, "O 2p": {"electrons_per_atom": 4.6, "centre_eV": -3.27, "lower_mark_eV": -7.9, "upper_mark_eV": -0.5}, "N 2p": {"electrons_per_atom": 3.6, "centre_eV": -5.87, "lower_mark_eV": -10.9, "upper_mark_eV": -0.9}}, "shares_within_0.3_eV_of_the_valence_band_top_percent": {"O 2p": 46, "C 2p": 37, "N 2p": 13, "H 1s": 2, "the rest": 3}, "shares_within_0.3_eV_of_the_conduction_band_bottom_percent": {"C 2p": 66, "N 2p": 14, "O 2p": 13, "H 1s": 3, "the rest": 5}, "shares_of_the_highest_filled_state_percent": {"C 2p": 47, "O 2p": 30, "N 2p": 18, "H 1s": 2, "the rest": 2}, "shares_of_the_lowest_empty_state_percent": {"C 2p": 65, "N 2p": 13, "O 2p": 12, "H 1s": 3, "the rest": 6}}, "structure": {"cell": {"a": 7.117, "b": 5.249, "c": 15.113, "beta": 90.55}, "sites": [["C", "2a", -0.0046, 0, 0.0929], ["C", "2a", 0.1906, 0.9374, 0.2656], ["C", "2a", 0.2024, 0.9671, 0.1161], ["C", "2a", 0.2138, 0.93, 0.4326], ["C", "2a", 0.2473, 0.6765, 0.2293], ["C", "2a", 0.2472, 0.9702, 0.7094], ["C", "2a", 0.313, 0.989, 0.3466], ["C", "2a", 0.3338, 0.0596, 0.0452], ["C", "2a", 0.361, 0.3349, 0.6212], ["C", "2a", 0.4224, 0.9729, 0.7572], ["C", "2a", 0.4444, 0.6437, 0.2655], ["H", "2a", 0.0384, 0.7027, 0.9081], ["H", "2a", 0.0361, 0.417, 0.9715], ["H", "2a", 0.0416, 0.9593, 0.2794], ["H", "2a", 0.0927, 0.4086, 0.8576], ["H", "2a", 0.1022, 0.0718, 0.4406], ["H", "2a", 0.1023, 0.1631, 0.6105], ["H", "2a", 0.1573, 0.5194, 0.2499], ["H", "2a", 0.1918, 0.5832, 0.4783], ["H", "2a", 0.3124, 0.9458, 0.488], ["H", "2a", 0.3042, 0.9642, -0.0175], ["H", "2a", 0.316, 0.2645, 0.0366], ["H", "2a", 0.3611, 0.1865, 0.348], ["H", "2a", 0.4488, 0.832, 0.8078], ["H", "2a", 0.4787, 0.0198, 0.065], ["O", "2a", 0.1182, 0.8187, 0.7202], ["O", "2a", 0.1345, 0.681, 0.4299], ["O", "2a", 0.2406, 0.7019, 0.1357], ["O", "2a", 0.2471, 0.0993, 0.1954], ["O", "2a", 0.339, 0.4941, 0.5621], ["N", "2a", 0.2286, 0.1601, 0.6445], ["N", "2a", 0.4743, 0.8197, 0.3311]], "relaxed_in": "r²SCAN+rVV10", "starting_structure": "a measured one from the Crystallography Open Database"}, "ground_state": {"method": "r²SCAN+rVV10", "program": "our DFT code", "energy_above_hull_meV_per_atom": 192, "magnetic_order": "none"}, "notes_on_the_results": {"notes": ["What a shell has below the lowest energy that is counted, as in the 2s bands of N, O and F, is left out, so its count can be short. That limit may run through a band here, so the marks and centres of N 2p may depend on it.", "The remaining notes are on the crystal's structure and ground state.", "Its volume ends 7% smaller than in the measured structure from which it began. The calculation leaves out thermal and zero-point expansion."]}, "run_times": {"this_property": ["Our DFT code, r²SCAN+rVV10 single point with density of states (64 atoms, 60 k-points, 352-point k-mesh for the density of states): 5.5 min on 16 vCPUs (Intel Xeon)."]}}